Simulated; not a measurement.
{"formula": "Sr2CuGaO3S", "space_group": "P4/nmm", "property": "point defect", "of": {"defect": "F on O's site", "site": ["O", "2c", 0.25, 0.25, 0.5693]}, "method": {"name": "HSE06 supercell at one k-point, with the atoms held where r²SCAN left them after a search in PBEsol, and corrected for its size", "program": "VASP 6.6.1, with our DFT code for the band gap and the permittivities, and pydefect 0.10.1 for the correction"}, "notes": ["Charges from +1 to −1 were calculated, in a supercell of 128 atoms whose images lie 10.9 Å apart. There, at one mean-value k-point, away from Γ, VASP relaxed eleven defect structures with PBEsol, and then, with r²SCAN, the best at each charge that the defect held. A relaxation stops, often at its first step in the second functional, once it is predicted to gain under 4 meV more in the first or 8 meV in the second, and that gain is counted. One that runs out of steps may have up to 50 meV left. The size correction (after Kumagai and Oba) uses a static permittivity of 13.2 to 16.0 by axis. Of two sites it is on the one that is lowest at a charge of +1, by 0.04 eV in PBEsol. Its other charges were started only there, and on another site its levels may differ.", "Only the nearest neighbours are listed, so longer bonds may be left out.", "A shallow level's depth isn't the hybrid's own, since the model takes its mass and permittivity from the study in r²SCAN.", "The remaining notes are on the crystal's structure and ground state.", "r²SCAN puts Cu's and Ag's filled d levels too high, so such a compound's gap is typically 0.8 to 1.5 eV too narrow, and can close."], "caution": "Some of these results are doubtful; see the notes after them.", "values": {"host_band_gap_eV": 2.06, "stable_charges": [1, 0], "transition_levels": [{"charges": "+1/0", "above_valence_band_eV": 2.04, "below_conduction_band_eV": 0.02, "kind": "shallow donor"}]}, "structure": {"origin_choice": 2, "cell": {"a": 3.858, "c": 15.749}, "sites": [["Sr", "2c", 0.25, 0.25, 0.1843], ["Sr", "2c", 0.25, 0.25, 0.4133], ["Cu", "2a", 0.75, 0.25, 0], ["Ga", "2c", 0.25, 0.25, 0.6884], ["O", "2c", 0.25, 0.25, 0.5693], ["O", "4f", 0.75, 0.25, 0.2884], ["S", "2c", 0.25, 0.25, 0.9099]], "relaxed_in": "r²SCAN", "starting_structure": "a calculated one from the Materials Project"}, "ground_state": {"method": "r²SCAN", "program": "our DFT code", "energy_above_hull_meV_per_atom": 15, "magnetic_order": "none"}, "notes_on_the_results": {"notes": ["VASP then ran HSE06 on three of the defect's structures and on the perfect cell, with the atoms held. Those are the states that were stable in r²SCAN or might become so, and the hybrid hasn't tested any other charge. The valence-band top is the perfect cell's highest level, moved by r²SCAN's step from its k-point to the true top, and the gap of 2.1 eV is HSE06's by our DFT code.", "As the Fermi level rises through the gap, the defect's charge goes from +1 to 0. (+1/0) is shallow: no deeper state of its electron was found, and a hydrogen-like model with a calculated band mass of 0.31 free-electron masses binds it by roughly 0.019 eV. No negative state was found to be stable in the gap (though the crossing (+1/−1) lies only 0.04 eV inside the conduction band).", "Counting from the valence-band top, the study from r²SCAN's energies, in the same gap, has (+1/0) shallow, about 0.019 eV from the conduction-band bottom by a hydrogen-like model.", "At a charge of +1, it has 1 Ga at 2.07 Å and 5 Sr at 2.56 to 2.82 Å, where O had 1 Ga at 1.88 Å and 5 Sr at 2.46 to 2.74 Å.", "In HSE06 some of the charge is in a band at a charge of 0, so that state is left out.", "At a charge of −1 the extra electrons spread widely from each of the search's usual starting structures that settled in PBEsol, whose conduction band lies too low. So three distorted starting structures were relaxed again at a k-point where that band lies 1.00 eV higher. The lowest structure that kept those electrons localised was relaxed in r²SCAN at the usual k-point, and kept them there too.", "These further numbers aren't settled. A state at a charge of 0 isn't counted, since some of the charge is in a band. If it is counted, then by HSE06's own states, at +1, 0 and −1, (+1/0) lies 0.24 eV inside the conduction band. The energy of so spread an electron depends on the cell. At its one k-point, the perfect crystal's lowest empty level lies 0.50 eV above the conduction-band bottom, and the electron gains up to 0.07 eV by exchange with itself."], "on_the_method": {"known_error": "Twenty donors' levels were 0.13 eV from measured ones on average, but the eight deeper than 0.1 eV were 0.3 off and the worst 1.2."}}, "run_times": {"this_property": ["Our DFT code, r²SCAN single point (16 atoms, 36 k-points): 10 s on 4 vCPUs (AMD EPYC).", "Our DFT code, HSE06 single point (16 atoms, 98 k-points): 77 s on 16 vCPUs (AMD EPYC).", "Our DFT code, r²SCAN single point with band energies (16 atoms, 98 k-points, bands at 4 k-points): 14 s on 4 vCPUs (AMD EPYC).", "Our DFT code, r²SCAN DFPT Γ-point phonons, permittivity and Born charges with their ground state (16 atoms, 98 k-points, further k-points of its own for the field's response): 64 s on 16 vCPUs (AMD EPYC).", "pydefect, finite-size charge corrections, 14 runs: 2 to 3 s each on 4 vCPUs (AMD EPYC), summing to 34 s.", "Its runs, timed or not, include those on the perfect crystal, and the semilocal search for the defect's structures."]}}